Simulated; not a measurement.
{"formula": "C10H9NO5S", "space_group": "P-1", "property": "relaxed structure and formation energy", "method": {"name": "r²SCAN+rVV10", "program": "dft", "known_error": "On molecular and organic crystals with hydrogen in our tests, none with a Hubbard U, it put 14 formation energies 0.1 eV per atom below their measured enthalpies, and made volumes 5% too small, on average. Its competing phases and elements may have used any of our builds. Put on one zero, their energies agreed within 0.13 meV per atom in nine of ten, but about one magnetic run in fifty ended in another state."}, "notes": ["The hull is built from a list of measured and predicted phases of these elements, in the same method. Most of those were relaxed by a learned potential and then loosely by DFT, which in a few left the potential's cell as it was.", "The formation energy leaves out zero-point energy, which matters with so much hydrogen.", "The cohesive energy is relative to free atoms, and not to free molecules.", "An organic compound can lie far above the hull and still keep, since its bonds change only over high barriers.", "The groups are judged by their atoms' distances, and leave out bonds to metals.", "A label such as C1 counts that element's sites, in the structure's order.", "The formation energy is relative to graphite, H₂ molecules, O₂ molecules, N₂ molecules and orthorhombic S₈.", "Our list of phases has no other structure of this formula, so none was compared.", "In a crystal of molecules, the gap in r²SCAN+rVV10 was typically 35 to 45% narrower than by G₀W₀ in our tests."], "values": {"formation_energy_eV_per_atom": -0.353, "energy_above_hull_meV_per_atom": 265, "cohesive_energy_eV_per_atom": 4.98, "band_gap_eV": 3.78, "gap_is_direct": false, "least_direct_gap_eV": 3.82, "density_g_per_cm3": 1.63, "volume_Å3_per_atom": 9.97, "magnetic_order": "none", "covalent_groups_of_non_metals_per_formula_unit": {"C10H9NO5S": 1}, "dimensions_of_bonding": 0, "is_polar": false, "nearest_neighbours_Å": {"C–H": 1.08, "C–O": 1.2, "C–C": 1.38, "C–N": 1.39, "O–S": 1.44}, "neighbours": {"C1": "1 O at 1.21 Å, 1 N at 1.39 Å and 1 C at 1.48 Å", "C2, C5, C6 and C7": "1 H at 1.08 Å and 2 C at 1.38 to 1.40 Å (C–C–C 117 to 121°)", "C3": "3 C (1 at 1.38, 1 at 1.39 and 1 at 1.48 Å)", "C4": "2 C at 1.38 and 1.39 Å (123° apart) and 1 S at 1.75 Å", "C8": "2 H at 1.09 Å (107° apart), 1 N at 1.44 Å and 1 C at 1.52 Å (N–C–C 113°)", "C9": "2 O at 1.20 and 1.33 Å (125° apart) and 1 C at 1.52 Å", "C10": "3 H at 1.09 Å and 1 O at 1.45 Å", "H1, H2, H3, H4, H5, H6, H7, H8 and H9": "1 C at 1.08 to 1.09 Å", "O1 and O3": "1 C at 1.20 to 1.21 Å", "O2 and O4": "1 S at 1.44 Å", "O5": "2 C at 1.33 and 1.45 Å (115° apart)", "N": "2 C at 1.39 and 1.44 Å (123° apart) and 1 S at 1.68 Å", "S": "2 O at 1.44 Å (117° apart), 1 N at 1.68 Å and 1 C at 1.75 Å"}, "lowest_mixture_of_other_formulas": [{"formula": "NH4HCO3", "space_group": "Pccn", "share_of_atoms": 0.385, "formation_energy_eV_per_atom": -0.965, "structure_is_from": "the Materials Project"}, {"formula": "C", "share_of_atoms": 0.346}, {"formula": "H2O", "space_group": "R-3", "share_of_atoms": 0.231, "formation_energy_eV_per_atom": -1.067, "structure_is_from": "the Materials Project"}, {"formula": "S", "share_of_atoms": 0.038}], "energy_above_that_mixture_meV_per_atom": 265}, "structure": {"cell": {"a": 7.717, "b": 8.198, "c": 8.7, "alpha": 104.74, "beta": 100.57, "gamma": 94.51}, "sites": [["C", "2i", -0.0002, 0.2658, 0.1807], ["C", "2i", 0.05, 0.754, 0.2564], ["C", "2i", 0.0548, 0.2985, 0.0359], ["C", "2i", 0.0726, 0.7705, 0.1068], ["C", "2i", 0.1099, 0.3354, 0.7397], ["C", "2i", 0.2147, 0.384, 0.0305], ["C", "2i", 0.2408, 0.4016, 0.8811], ["C", "2i", 0.2486, 0.9037, 0.7601], ["C", "2i", 0.3546, 0.7781, 0.6698], ["C", "2i", 0.4772, 0.2655, 0.5318], ["H", "2i", 0.1315, 0.3549, 0.6257], ["H", "2i", 0.153, 0.8067, 0.3649], ["H", "2i", 0.1461, 0.9364, 0.6725], ["H", "2i", 0.3166, 0.4332, 0.1404], ["H", "2i", 0.337, 1.021, 0.8275], ["H", "2i", 0.363, 0.4705, 0.8741], ["H", "2i", 0.3576, 0.2765, 0.4486], ["H", "2i", 0.4465, 0.2005, 0.6197], ["H", "2i", 0.4497, 0.6084, 0.4078], ["O", "2i", 0.078, 0.3151, 0.3216], ["O", "2i", 0.2888, 0.0538, 0.1433], ["O", "2i", 0.381, 0.6432, 0.6945], ["O", "2i", 0.4114, 0.7834, 0.0837], ["O", "2i", 0.4128, 0.8399, 0.5583], ["N", "2i", 0.1631, 0.8379, 0.8697], ["S", "2i", 0.2596, 0.8738, 0.0666]], "relaxed_in": "r²SCAN+rVV10", "before_relaxation": {"source": "a measured one from the Crystallography Open Database", "space_group": "P-1", "cell": {"a": 7.765, "b": 8.496, "c": 8.776, "alpha": 104.39, "beta": 100.58, "gamma": 94.3}, "sites": [["C", "2i", 0.0003, 0.2674, 0.1821], ["C", "2i", 0.0451, 0.7516, 0.2517], ["C", "2i", 0.0558, 0.301, 0.0381], ["C", "2i", 0.0687, 0.7676, 0.1032], ["C", "2i", 0.1118, 0.3367, 0.7457], ["C", "2i", 0.2128, 0.3853, 0.0331], ["C", "2i", 0.2397, 0.4032, 0.8852], ["C", "2i", 0.2499, 0.896, 0.7616], ["C", "2i", 0.3566, 0.7757, 0.6733], ["C", "2i", 0.4752, 0.2609, 0.5274], ["H", "2i", 0.1321, 0.3518, 0.6465], ["H", "2i", 0.1321, 0.7987, 0.3471], ["H", "2i", 0.1593, 0.9256, 0.6819], ["H", "2i", 0.3005, 0.4302, 0.1284], ["H", "2i", 0.3291, 0.9972, 0.8238], ["H", "2i", 0.3467, 0.4616, 0.8798], ["H", "2i", 0.3671, 0.2671, 0.4525], ["H", "2i", 0.4447, 0.209, 0.6086], ["H", "2i", 0.4638, 0.6284, 0.4195], ["O", "2i", 0.0741, 0.3163, 0.3211], ["O", "2i", 0.2727, 0.0442, 0.1362], ["O", "2i", 0.3882, 0.6488, 0.7009], ["O", "2i", 0.4067, 0.7915, 0.0899], ["O", "2i", 0.4102, 0.8353, 0.5603], ["N", "2i", 0.1635, 0.8311, 0.8701], ["S", "2i", 0.2528, 0.8713, 0.0652]]}}, "measured": ["Measured at 173 K: a = 7.765 Å, b = 8.496 Å, c = 8.776 Å, α = 104.39°, β = 100.58° and γ = 94.30° (Siddiqui et al., Acta Crystallographica E, 2008; COD 2218182). The relaxed volume is 5.2% smaller. In the measured cell, the relaxed fractional coordinates put every atom but H within 0.14 Å of its measured place, and every H within 0.20 Å. A measured place of H is often rough, above all where it was found with X-rays, which hardly see H and put it too near the atom that it is bonded to."], "notes_on_the_results": {"notes": ["DFT reaches this structure both by itself and after a learned potential has taken the relaxation's first steps. No distortion of lower symmetry was looked for, except any that an order of spins or orbitals brings, so the crystal may be unstable against one.", "Its volume ends 5% smaller than in the measured structure from which it began. The calculation leaves out thermal and zero-point expansion.", "The strongest bonds, judged by their lengths, form separate C₁₀H₉O₅NS groups, and the shortest contact between those is H–O at 2.30 Å. Between atoms other than H it is C–O at 2.95 Å.", "No moments survive from a start with parallel spins.", "The band gap is indirect, from a point near k = (0.24, −0.44, 0.45) to the zone-boundary point k = (0.5, 0, −0.5). The least direct gap lies at a point near k = (0.4, −0.21, 0.4). Here k is in the reciprocal axes of the conventional cell."]}, "run_times": {"relaxation_and_ground_state": ["The learned potential PET-MAD, first guess at the structure, which DFT may not use (52 atoms): 37 s on 4 vCPUs (AMD EPYC).", "r²SCAN+rVV10 single point, 2 runs (52 atoms, 18 k-points, spin-polarised): 11 to 13 s each on 16 vCPUs (AMD EPYC).", "r²SCAN+rVV10 relaxation, 4 runs (52 atoms): from 15 s (18 k-points, 6 steps) to 43 s (18 k-points, 19 steps) on 16 vCPUs (AMD EPYC), summing to 1.9 min.", "r²SCAN+rVV10 single point with band energies, 2 runs (52 atoms, 18 k-points): 13 s (bands at 37 k-points) and 38 s (bands at 94 k-points) on 16 vCPUs (AMD EPYC).", "Together these used 53 vCPU-minutes."]}}